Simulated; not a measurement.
{"formula": "ZrFeCoSn", "space_group": "F-43m", "property": "optical response and colour of a metal", "method": {"name": "r²SCAN", "program": "dft", "known_error": "In our tests on 21 metals, its reflectance near 633 nm missed the measured one by 4 percentage points in the median, but by 19 to 28 in copper, TiN and AuAl₂, and in an earlier test by 38 in VN."}, "notes": ["The spectrum is that of independent particles, without local fields or spin–orbit coupling. The free electrons' damping isn't calculated, but taken as 0.1 eV. The transitions between bands are smeared by 0.1 eV, and their lifetimes, which would smooth peaks and dips, are left out.", "A reflectance is a flat surface's at normal incidence, and the colour is that of its mirror reflection in daylight. They and ε are means over polarisations. The film is free-standing and has that mean ε, and the sunlight is AM1.5G. The sphere is far smaller than the wavelength, and a value for a range is a mean over photon energy. The dip is the lowest clear local minimum from 390 to 750 nm, and its place is only rough.", "These are the figures of the magnetic order that is given, and can change much with that order. The plasma energy and colour can be far off if the moments are false. Its magnetic order, with its orbitals, has less symmetry than the structure, and so adds to any difference between polarisations. Domains, or warmth, would average that part out.", "The lowest plasmon is taken as the first energy at which ε₁ rises through zero with an ε₂ under 2, or under 5 if that zero is sharp. The strongest peak of energy loss can lie far higher. Over 8 eV ε₁ often grazes zero, so the plasmon can be many eV wide, and another zero could have counted. Its energy hasn't been tested against measurement.", "The remaining notes are on the crystal's structure and ground state.", "r²SCAN puts the magnetic metals Cr, Fe and Co too low in energy beside many of their compounds, so one that has been made can seem unstable, most of all where that element is among its competing phases.", "r²SCAN can give a metal moments that are too large, or that the real one lacks, and can choose the wrong order."], "caution": "The crystal's structure or ground state is in some doubt; see the notes after the results.", "structure": {"cell": {"a": 6.298}, "sites": [["Zr", "4a", 0, 0, 0], ["Fe", "4c", 0.25, 0.25, 0.25], ["Co", "4d", 0.75, 0.75, 0.75], ["Sn", "4b", 0.5, 0.5, 0.5]], "relaxed_in": "r²SCAN", "starting_structure": "a calculated one from the Open Quantum Materials Database"}, "values": {"unscreened_plasma_energy_of_free_electrons_eV": 3.42, "polarisation_of_plasmon_and_onset": "in the direction in which the crystal conducts best", "lowest_plasmon_eV": 17.63, "interband_onset_eV": null, "reflectance_percent": {"450 nm": 49, "550 nm": 43, "633 nm": 43, "650 nm": 43}, "permittivity_at_633_nm": {"ε1": 9.8, "ε2": 15}, "dip_in_reflectance": {"wavelength_nm": 580, "reflectance_percent": 42}, "interband_ε2": {"0.5 eV": 36, "0.75 eV": 34, "1 eV": 20, "1.25 eV": 19, "1.5 eV": 17, "2 eV": 15, "3 eV": 18, "5 eV": 11}, "colour_CIELAB": {"L*": 72, "a*": 1, "b*": -5, "C*": 5}, "sunlight_absorbed_by_an_opaque_piece_percent": 50, "daylight_through_a_10_nm_film_percent": 27, "width_of_hyperbolic_range_eV": null, "absorption_of_a_small_sphere_in_water_um2_per_um3": {"400 to 700 nm": 9.9, "700 to 1350 nm": 6.1}, "mean_interband_ε2_from_800_to_2500_nm": 24}, "ground_state": {"method": "r²SCAN", "program": "dft", "energy_above_hull_meV_per_atom": 169, "magnetic_order": "antiferromagnetic"}, "notes_on_the_results": {"notes": ["The free electrons' plasma energy is 3.42 eV (4.1 along b, 4.1 along a and 1.2 along c). The plasmon is given for light polarised in the direction in which the crystal conducts best. That polarisation's ε₁ first rises through zero at 1.33 eV, but with an ε₂ of 18 that is too damped to count as a plasmon. The lowest zero that is sharp, or has little loss, is the plasmon at 17.63 eV.", "Up to 8 eV, the mean ε₂ of the transitions between bands has a local peak of 20 at 2.8 eV. For light polarised in the direction in which the crystal conducts best, the ε₂ of the transitions between bands is already over 1 at 0.3 eV, the lowest energy that is looked at, so no onset is given. A clear window, in which it stays under 1 just above the plasmon, is looked for only where the plasmon lies under 5 eV.", "At 633 nm, depending on the polarisation, the reflectance runs from 40 to 50%, a contrast of 9 points by the unrounded values.", "The absorption of a small sphere of it in water has no strong, clear peak between 0.5 and 5 eV, but rises to 45 μm² per μm³ by 5 eV. The sphere's plasmon needs ε₁ near −3.5 and a small ε₂.", "From 0.3 eV, the lowest energy that is looked at, to 1.33 eV, ε₁ is negative for one polarisation and positive for another, and that is the widest of several such stretches. But to count as hyperbolic it has to be larger in size than ε₂ in both, and no such range is 0.05 eV wide. Within that stretch it comes nearest at 0.32 eV, where ε is −98 + 90i along a and 30 + 28i along c.", "The order of its spins splits polarisations that the structure makes alike, so its contrast between polarisations and any hyperbolic range may owe something to that order, and aren't given as values.", "The remaining notes are on the crystal's structure and ground state.", "In its magnetic order, a distortion strains the crystal by up to 2.0%, which is averaged out in the structure that is given."]}, "run_times": {"this_property": ["r²SCAN single point with independent-particle optics (8 atoms, 720 k-points, 180-point k-mesh for the optics, 129 bands, k·p interpolation between the k-points, spin-polarised): 3.0 min on 4 vCPUs (Intel Xeon)."]}}